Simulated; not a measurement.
{"formula": "SnVS3", "space_group": "Pnma", "property": "electric field gradients and quadrupole couplings", "method": {"name": "r²SCAN+rVV10", "program": "dft", "known_error": "In our tests on 74 crystals, none a known magnet or with a U, 83 quadrupole couplings lay typically 10% from the measured ones, but small ones can be far off, and in four salts with nearly degenerate d orbitals Fe's Mössbauer splittings were mostly 1.6 to 3 times too large."}, "notes": ["The gradients are for atoms at rest. Vzz is the tensor's principal value of largest size. A coupling is the size of eQVzz/h, for the isotope's tabulated quadrupole moment Q (Stone, IAEA, INDC(NDS)-0833, 2021). A site's number counts its element's sites in the structure's order.", "Spin–orbit coupling is left out, which can move the gradients at and beside Sn. In our tests it moved some heavy elements' by next to nothing, and Bi's in Bi₂Se₃ by over half.", "The gradients are those of the magnetic state, whose order, uneven filling of the orbitals or slight distortion can give a site a gradient or an asymmetry that the structure's symmetry forbids. Where it makes a site's atoms differ, the largest is given. An NQR line leaves out the hyperfine field of that order, which would split it.", "The remaining notes are on the crystal's structure and ground state.", "Without a U, r²SCAN+rVV10 can turn an insulating sulfide or selenide with moments into a metal, as r²SCAN did GaV₄S₈ in our tests, though most such metals had no gap in HSE06 either.", "r²SCAN+rVV10 can give a metal moments that are too large, or that the real one lacks, and can choose the wrong order."], "caution": "Some of these results are doubtful; see the notes after them.", "values": {"sites": {"Sn": {"Vzz_1e21_V_per_m2": 7.26, "asymmetry": 0.93}, "V": {"Vzz_1e21_V_per_m2": 2.43, "asymmetry": 0.29, "Vzz_axis": "at 19° to its shortest bond (to S)", "isotope": "51V", "quadrupole_coupling_size_MHz": 3.06, "highest_NQR_line_MHz": 0.65}, "S1": {"Vzz_1e21_V_per_m2": -1.13, "asymmetry": 0.92, "isotope": "33S", "quadrupole_coupling_size_MHz": 1.89, "highest_NQR_line_MHz": 1.07}, "S2": {"Vzz_1e21_V_per_m2": 3.37, "asymmetry": 0.3, "isotope": "33S", "quadrupole_coupling_size_MHz": 5.65, "highest_NQR_line_MHz": 2.87}, "S3": {"Vzz_1e21_V_per_m2": 6.11, "asymmetry": 0.89, "isotope": "33S", "quadrupole_coupling_size_MHz": 10.3, "highest_NQR_line_MHz": 5.76}}}, "structure": {"cell": {"a": 8.552, "b": 3.621, "c": 13.01}, "sites": [["Sn", "4c", 0.0292, 0.25, 0.1599], ["V", "4c", 0.1471, 0.25, 0.5366], ["S", "4c", 0.0045, 0.25, 0.3885], ["S", "4c", 0.1812, 0.25, 0.9832], ["S", "4c", 0.2728, 0.25, 0.7055]], "relaxed_in": "r²SCAN+rVV10", "starting_structure": "a calculated one from the Alexandria database"}, "ground_state": {"method": "r²SCAN+rVV10", "program": "dft", "energy_above_hull_meV_per_atom": 92, "magnetic_order": "ferromagnetic"}, "notes_on_the_results": {"notes": ["By Löwdin's projections, V's d orbitals hold 3.67 electrons, and dxy + dx²−y² − (dxz + dyz)/2 − dz² is +0.23, with z along the axis of Vzz. These counts move charge from anions to cations, so they compare only between sites with like neighbours, and to about 0.03 electron. A positive imbalance makes Vzz more positive, but uneven p orbitals, which aren't counted, often outweigh it.", "At Sn, S1, S2 and S3, a coarser mesh of k-points may change the gradient by up to a quarter, or by 0.04 × 10²¹ V/m² where it is small.", "Where the asymmetry is near 1, Vzz's sign and axis say little."]}, "run_times": {"this_property": ["r²SCAN+rVV10 single point with electric field gradients, 2 runs (20 atoms, spin-polarised): 51 s (240 k-points) and 87 s (480 k-points) on 16 vCPUs (AMD EPYC).", "r²SCAN+rVV10 single point (20 atoms, 216 k-points, spin-polarised): 77 s on 16 vCPUs (AMD EPYC).", "Together these used 57 vCPU-minutes."]}}